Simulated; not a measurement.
{"formula": "K2NpW3O12", "space_group": "R-3m", "property": "relaxed structure and formation energy", "method": {"name": "r²SCAN", "program": "dft", "known_error": "On compounds of Pa to Cm in our tests, with or without rVV10, it missed over 50 measured formation enthalpies by 0.07 to 0.08 eV per atom and 147 volumes by 2.2% on average."}, "notes": ["A learned potential took the relaxation's first steps, and DFT finished it. No distortion of lower symmetry was looked for, except any that an order of spins or orbitals brings, so the crystal may be unstable against one.", "The values with spin–orbit coupling rest on a further run, with no atom moved and the spins started along c. All the others leave it out. With Pa to Cm we haven't tested the coupling's effect on the formation energy against measurement, and it can differ much between functionals and between programs.", "The hull is built from a list of measured and predicted phases of these elements, in the same method. Most of those were relaxed by a learned potential and then loosely by DFT, which in a few left the potential's cell as it was.", "In our tests the cohesive energies of 22 transition metals missed by 0.4 eV per atom on average, and a compound carries its elements' errors in proportion.", "In our tests the cohesive energies of Th to Cm missed by up to 1 eV per atom.", "A label such as O1 counts that element's sites, in the structure's order.", "The formation energy is relative to bcc K, α-Np, bcc W and O₂ molecules.", "Our list of phases has no other structure of this formula, so none was compared.", "A partly filled 5f shell has several states in r²SCAN, and a calculation can end in one that is up to 0.1 eV per atom above the lowest, with another gap and another ranking of the magnetic orders.", "The moments on neptunium are the spins alone, without the orbital moment, which opposes the spin and is usually as large or larger. The real moments on neptunium, and their order, may be quite different, or they may vanish.", "Neptunium has no stable isotope, so this crystal is radioactive.", "Its gap is called direct or indirect in the zone of the magnetic cell, which is twice as large as the crystal's primitive cell and folds its bands. r²SCAN puts the filled 5f levels of neptunium too high and the empty ones too low, so the real gap may be much wider than r²SCAN's, as it was by 1.5 to 2 eV in our tests of three dioxides.", "r²SCAN can choose the wrong magnetic order, or give one to a crystal that really has none."], "values": {"formation_energy_eV_per_atom": -2.523, "energy_above_hull_meV_per_atom": 75, "cohesive_energy_eV_per_atom": 6.08, "band_gap_eV": 0.71, "gap_is_direct": false, "least_direct_gap_eV": 0.93, "density_g_per_cm3": 5.96, "volume_Å3_per_atom": 16.38, "magnetic_order": "antiferromagnetic", "kind_of_order_is_decided_in_this_method": true, "net_moment_μB_per_formula_unit": 0.0, "formation_energy_with_spin_orbit_eV_per_atom": -2.519, "band_gap_with_spin_orbit_eV": 0.66, "dimensions_of_bonding": 3, "is_polar": false, "nearest_neighbours_Å": {"W–O": 1.89, "Np–O": 2.22, "K–O": 2.78}, "neighbours": {"K": "3 O at 2.78 Å [KO₃, with angles of 99°; 3 more O at 3.35 Å]", "Np": "6 O at 2.22 Å [NpO₆ octahedron]", "W": "6 O (2 at 1.89 and 4 at 1.92 Å) [WO₆ octahedron]", "O1": "2 W at 1.92 Å (148° apart)", "O2": "1 W at 1.89 Å, 1 Np at 2.22 Å and 1 K at 2.78 Å"}, "shortest_distances_of_other_pairs_Å": {"W–W": 3.69, "Np–W": 3.78, "K–W": 3.85}, "lowest_mixture_of_other_formulas": [{"formula": "K2W4O13", "space_group": "P1", "share_of_atoms": 0.528, "formation_energy_eV_per_atom": -2.369, "structure_is_from": "the Materials Project"}, {"formula": "K2W2O7", "space_group": "P2_1/c", "share_of_atoms": 0.306, "formation_energy_eV_per_atom": -2.396, "structure_is_from": "the Materials Project"}, {"formula": "NpO2", "space_group": "Fm-3m", "share_of_atoms": 0.167, "formation_energy_eV_per_atom": -3.689, "structure_is_from": "the Materials Project"}], "energy_above_that_mixture_meV_per_atom": 75}, "structure": {"cell": {"a": 7.379, "c": 18.753}, "sites": [["K", "6c", 0, 0, 0.3376], ["Np", "3a", 0, 0, 0], ["W", "9d", 0.5, 0, 0.5], ["O", "18h", 0.1203, 0.8797, 0.179], ["O", "18h", 0.1428, 0.8572, 0.9329]], "relaxed_in": "r²SCAN", "before_relaxation": {"source": "a calculated one from the Alexandria database", "space_group": "R-3m", "cell": {"a": 7.462, "c": 18.835}, "sites": [["K", "6c", 0, 0, 0.3441], ["Np", "3a", 0, 0, 0], ["W", "9d", 0.5, 0, 0.5], ["O", "18h", 0.1222, 0.8778, 0.1814], ["O", "18h", 0.1377, 0.8623, 0.9349]]}}, "notes_on_the_results": {"notes": ["Through its 6 O, Np shares corners with 6 W. Through its 6 O, W shares corners with 2 Np and 4 W (W–O–W 148°). That count leaves out K."]}, "run_times": {"relaxation_and_ground_state": ["The learned potential PET-OMat, first guess at the structure, which DFT may not use (18 atoms): 12 s on 4 vCPUs (AMD EPYC).", "r²SCAN single point, 5 runs (18 atoms): from 13 s (3×3×3 k-mesh, spin-polarised) to 96 s (98 k-points, spin-polarised, light settings) on 4 vCPUs, summing to 4.5 min.", "r²SCAN single point, 15 runs (spin-polarised): from 13 s (18 atoms, 128 k-points, light settings) to 7.8 min (36 atoms, 64 k-points, light settings) on 16 vCPUs (Intel Xeon), summing to 36 min.", "r²SCAN single point (36 atoms, 150 k-points, spin-polarised): 14 min on 32 vCPUs (Intel Xeon).", "r²SCAN relaxation, 6 runs (spin-polarised): from 68 s (18 atoms, 5×5×5 k-mesh, 6 steps) to 33 min (36 atoms, 150 k-points, 7 steps) on 16 vCPUs (Intel Xeon), summing to 65 min.", "r²SCAN single point with band energies (36 atoms, 150 k-points, bands at 97 k-points, spin-polarised): 7.3 min on 32 vCPUs (AMD EPYC).", "r²SCAN single point with band energies, 3 runs (36 atoms, spin-polarised): from 3.8 min (24 k-points, bands at 14 k-points) to 14 min (150 k-points, bands at 30 k-points) on 16 vCPUs (Intel Xeon), summing to 30 min.", "r²SCAN+SOC single point with band energies (36 atoms, 24 k-points, bands at 14 k-points): 19 min on 16 vCPUs (Intel Xeon).", "Together these used 52 vCPU-hours."]}}